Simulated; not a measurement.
{"formula": "Pt7Sb", "space_group": "Fm-3m", "property": "relaxed structure and formation energy", "method": {"name": "r²SCAN", "program": "our DFT code", "known_error": "On alloys and other crystals with few anions or none in our tests, it missed measured formation enthalpies by 0.05 eV per atom and volumes by 1.5% on average."}, "notes": ["A learned potential took the relaxation's first steps, and DFT finished it. No distortion of lower symmetry was looked for, except any that an order of spins or orbitals brings, so the crystal may be unstable against one.", "The values with spin–orbit coupling rest on a further run, with no atom moved. All the others leave it out. In our tests on six compounds, our DFT code and VASP differed by 0.01 eV per atom on average in the coupling's effect on the formation energy.", "The hull is built from a list of measured and predicted phases of these elements, in the same method. Most of those were relaxed by a learned potential and then loosely by DFT, which in a few left the potential's cell as it was.", "In our tests the cohesive energies of 22 transition metals missed by 0.4 eV per atom on average, and a compound carries its elements' errors in proportion.", "The states at the Fermi level are averaged over about 0.1 eV.", "A label such as Pt1 counts that element's sites, in the structure's order.", "The formation energy is relative to fcc Pt and rhombohedral Sb.", "Our list of phases has no other structure of this formula, so none was compared."], "values": {"formation_energy_eV_per_atom": -0.098, "energy_above_hull_meV_per_atom": 34, "cohesive_energy_eV_per_atom": 5.39, "band_gap_eV": 0.0, "states_at_fermi_level_per_eV_per_atom": 1.17, "unenhanced_sommerfeld_coefficient_mJ_per_K2_per_mol_of_atoms": 2.75, "density_g_per_cm3": 19.4, "volume_Å3_per_atom": 15.91, "magnetic_order": "none", "formation_energy_with_spin_orbit_eV_per_atom": -0.076, "band_gap_with_spin_orbit_eV": 0.0, "states_at_fermi_level_with_spin_orbit_per_eV_per_atom": 1.03, "dimensions_of_bonding": 3, "is_polar": false, "nearest_neighbours_Å": {"Pt–Pt": 2.82, "Pt–Sb": 2.82}, "neighbours": {"Pt1": "12 Pt at 2.82 Å [cuboctahedron]", "Pt2": "10 Pt at 2.82 Å and 2 Sb at 2.82 Å [cuboctahedron]", "Sb": "12 Pt at 2.82 Å [cuboctahedron]"}, "lowest_mixture_of_other_formulas": [{"formula": "Pt", "share_of_atoms": 0.562}, {"formula": "Pt5Sb2", "space_group": "Cmcm", "share_of_atoms": 0.438, "formation_energy_eV_per_atom": -0.302, "structure_is_by_analogy": true}], "energy_above_that_mixture_meV_per_atom": 34}, "structure": {"cell": {"a": 7.985}, "sites": [["Pt", "4a", 0, 0, 0], ["Pt", "24d", 0, 0.25, 0.25], ["Sb", "4b", 0.5, 0.5, 0.5]], "relaxed_in": "r²SCAN", "before_relaxation": {"source": "a calculated one from the Materials Project", "space_group": "Fm-3m", "cell": {"a": 7.99}, "sites": [["Pt", "4a", 0, 0, 0], ["Pt", "24d", 0, 0.25, 0.25], ["Sb", "4b", 0.5, 0.5, 0.5]]}}, "notes_on_the_results": {"notes": ["The relaxed crystal is itself among the listed phases, one from the Materials Project, and the Materials Project or the COD lists a sample in its space group.", "No lower state came from starting with parallel or opposed spins."]}, "run_times": {"relaxation_and_ground_state": ["Our DFT code, r²SCAN single point, 12 runs: from 2 s (8 atoms, 7×7×7 k-mesh, light settings) to 93 s (16 atoms, 216 k-points, spin-polarised, light settings) on 4 vCPUs, summing to 4.6 min.", "Our DFT code, r²SCAN relaxation (8 atoms, 7×7×7 k-mesh, 4 steps): 11 s on 4 vCPUs (AMD EPYC 9R45).", "Our DFT code, r²SCAN single point with band energies (8 atoms, 7×7×7 k-mesh, bands at 72 k-points): 10 s on 4 vCPUs (Intel Xeon 6975P-C).", "Our DFT code, r²SCAN single point with density of states (8 atoms, 5×5×5 k-mesh, 10×10×10 k-mesh for the density of states): 7 s on 4 vCPUs (Intel Xeon 6975P-C).", "Our DFT code, r²SCAN+SOC single point with density of states (8 atoms, 5×5×5 k-mesh, 10×10×10 k-mesh for the density of states): 16 s on 16 vCPUs (AMD EPYC).", "Together these used 25 vCPU-minutes."]}}